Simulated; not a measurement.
{"material": "amorphous Ge₁₃Sb₉Te₇₁Se₇", "nominal_atomic_percent": {"Ge": 13.0, "Sb": 9.0, "Se": 7.0, "Te": 71.0}, "how_its_cells_were_made": "A learned potential (a NEP) cooled 6 melts of about 100 atoms (starting temperature 1200 K) at 0.7 K/ps, under 0.3 GPa, and another, PET-MAD, annealed them. VASP, in r²SCAN+rVV10 without spin, then relaxed each glass's atoms and volume at 0 K. The melts were cooled under a load, which was chosen to bring six trial glasses near their measured densities. So fast a quench leaves more disorder than a real glass has, and the composition may really crystallise or unmix.", "cell": "Number 4 of 6. One cell's values scatter about the glass's.", "atoms_in_the_cell": {"Ge": 13, "Sb": 10, "Se": 7, "Te": 72}, "structure": {"method": "A learned potential's quench, last relaxed in r²SCAN+rVV10 by our DFT code.", "cubic_cell_side_angstrom": 15.23, "positions_angstrom": {"Ge": [[9.32, 2.77, 6.98], [6.56, 14.11, 14.03], [9.15, 5.64, 10.21], [8.63, 1.61, 0.69], [7.33, 14.27, 10.68], [11.31, 8.02, 12.05], [7.62, 8.15, 12.92], [1.09, 2.57, 15.01], [12.18, 2.81, 10.56], [10.45, 9.04, 0.45], [8.6, 11.8, 1.97], [12.85, 3.67, 6.8], [3.8, 0.62, 12.46]], "Sb": [[0.04, 12.53, 3.48], [4.31, 6.76, 9.69], [13.31, 0.41, 13.1], [4.31, 12.02, 10.5], [3.18, 7.11, 2.22], [5.32, 3.3, 0.59], [9.45, 14.34, 7.08], [8.04, 7.01, 6.2], [4.31, 5.25, 5.68], [0.38, 1.7, 9.73]], "Se": [[7.67, 1.1, 6.58], [7.06, 12.46, 12.19], [11.44, 1.74, 6.51], [10.12, 11.4, 0.17], [13.03, 4.54, 8.98], [0.78, 14.83, 7.34], [10.8, 5.71, 11.95]], "Te": [[8.37, 7.48, 0.1], [6.9, 5.92, 11.62], [2.68, 10.56, 0.57], [9.82, 7.35, 8.38], [10.91, 4.73, 1.07], [6.45, 5.1, 7.56], [2.24, 14.88, 10.6], [1.35, 10.43, 12.27], [5.31, 9.41, 12.95], [11.08, 8.73, 2.94], [12.47, 11.94, 12.65], [12.54, 8.26, 14.33], [12.0, 5.67, 5.27], [2.41, 4.28, 9.56], [0.98, 14.8, 0.16], [9.33, 9.66, 11.63], [3.29, 3.04, 13.25], [0.39, 5.97, 11.28], [9.26, 14.05, 3.22], [15.19, 2.88, 5.95], [11.91, 11.27, 9.99], [5.77, 13.65, 8.67], [8.16, 11.82, 7.66], [2.03, 14.38, 2.73], [5.7, 9.5, 10.05], [14.78, 9.57, 6.12], [13.12, 0.34, 9.73], [8.04, 3.71, 14.55], [13.48, 5.09, 2.12], [6.6, 0.78, 2.09], [2.69, 2.65, 2.09], [6.41, 3.66, 3.25], [11.84, 13.02, 3.58], [3.11, 7.63, 6.83], [15.06, 12.83, 12.4], [9.36, 4.59, 5.04], [13.02, 8.63, 10.04], [3.28, 14.15, 5.91], [12.17, 12.59, 6.28], [1.75, 4.92, 3.32], [6.14, 12.14, 1.02], [9.19, 3.07, 9.64], [2.67, 7.34, 12.01], [1.66, 10.5, 4.59], [14.89, 5.26, 14.91], [4.35, 6.0, 15.18], [5.46, 10.99, 4.27], [10.66, 10.38, 6.99], [6.4, 1.11, 12.02], [10.74, 2.17, 2.15], [14.78, 11.56, 0.83], [14.27, 8.98, 1.89], [3.78, 13.75, 13.97], [8.56, 9.82, 3.67], [9.78, 14.75, 9.89], [1.06, 7.8, 0.18], [2.75, 11.29, 8.1], [5.32, 9.44, 0.71], [13.66, 0.78, 0.76], [5.63, 9.49, 6.63], [5.88, 6.53, 3.73], [0.66, 9.67, 9.66], [5.94, 13.61, 4.9], [10.79, 1.74, 12.98], [14.86, 7.03, 5.0], [0.87, 5.69, 7.26], [14.66, 2.81, 12.26], [3.77, 1.67, 5.79], [0.21, 12.39, 8.51], [4.41, 2.45, 8.34], [14.32, 0.18, 5.51], [9.46, 14.9, 14.35]]}}, "density": {"method": "The volume that VASP's r²SCAN+rVV10 gave after the learned potential's quench.", "known_error": "It was about 4% under the measured density in 32 chalcogenide glasses and films.", "g_per_cm3": 5.59}, "thermal_conductivity": {"method": "Calculated by the harmonic theory of Allen and Feldman, in r²SCAN+rVV10 without spin, by our plane-wave PAW DFT code. That relaxed the cell's atoms again at its volume, to 0.003 eV/Å, and found its force constants by perturbation theory, at 300 eV and Γ. They were interpolated to 4×4×4 wavevectors, with the long-ranged forces of the Born charges. A mode's diffusivity sums its couplings to the others by the heat flux, and we gave that sum's delta function a Gaussian's standard deviation of 0.26 meV, which is four spacings of the lower half of the modes. The modes have Bose–Einstein statistics, and the structure is frozen at every temperature. Anharmonicity, the long free paths of sound waves, any electrons' heat and a film's interfaces are left out.", "known_error": "It usually reads low, and it failed its check on changes. For about 35 chalcogenide glasses and films at room temperature, it gave a median of about 0.75 of the measured value, and 0.6 to 1.15 for eight in ten. Most bulk selenides read about 0.7, as did Ge₂Sb₂Te₅, the best-measured film, while one laboratory's films and two Te-rich glasses mostly read high. It followed the changes among bulk Ge–Ga–Se glasses, but among like tellurides it did worse than assuming none. Other temperatures are unchecked, and many such glasses soften or crystallise below 600 K.", "cautions": ["Some of these results are doubtful; see the notes after them."], "at_300_k_w_per_m_k": 0.151, "along_x_y_and_z_at_300_k_w_per_m_k": [0.167, 0.15, 0.136], "by_temperature_w_per_m_k": {"100 K": 0.143, "150 K": 0.148, "200 K": 0.15, "250 K": 0.151, "300 K": 0.151, "400 K": 0.152, "500 K": 0.152, "600 K": 0.152}, "notes_on_the_results": {"cautions": ["In this cell, some interpolated modes away from Γ are imaginary, and are left out."]}}, "dielectric_response": {"method": "Perturbation theory in r²SCAN+rVV10 by our DFT code, on one shifted k-point, with the ions' part from the harmonic modes at Γ. One soft mode can dominate that part in a cell.", "known_error": "These weren't checked against measurements, and defect levels in a quenched cell's gap can inflate them. In 99 chalcogenide cells the electronic constant was a median 6% above that of a method in VASP, and the static one 9%. In this cell, the program warned that the k-points may be too few for this response.", "electronic_dielectric_constant": 21.6, "static_dielectric_constant": 60.3, "mean_born_charges_e": {"Ge": 2.57, "Sb": 3.7, "Se": -2.1, "Te": -0.77}}, "run_times": ["r²SCAN+rVV10 relaxation, perturbation theory with a field and Allen–Feldman sums in our DFT code (102 atoms): 3,326 s on 16 vCPUs (AMD EPYC)."]}